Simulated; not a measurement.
{"material": "amorphous Si₅₅B₄₅ oxide", "nominal_atomic_percent": {"B": 16.22, "O": 63.96, "Si": 19.82}, "how_its_cells_were_made": "The learned potential PET-MAD-S 1.6 cooled 6 melts of about 99 atoms (starting temperature 4300 to 4500 K) at 120 K/ps, with its pressure corrected to DFT's, to 45% of their starting temperature, and then to 300 K in a few ps. VASP, in r²SCAN+rVV10 without spin, then relaxed each glass's atoms and volume at 0 K. Springs kept the hot anions from pairing. So fast a quench leaves more disorder than a real glass has, and the composition may really crystallise or unmix.", "cell": "Number 2 of 6. One cell's values scatter about the glass's.", "atoms_in_the_cell": {"B": 16, "O": 64, "Si": 20}, "structure": {"method": "A learned potential's quench, last relaxed in r²SCAN+rVV10 by our DFT code.", "cubic_cell_side_angstrom": 11.092, "positions_angstrom": {"B": [[10.19, 5.76, 4.47], [2.66, 4.94, 1.1], [6.07, 4.03, 8.78], [3.33, 8.86, 3.69], [6.89, 2.1, 7.44], [4.98, 7.39, 9.78], [4.73, 9.1, 5.78], [9.46, 6.84, 2.23], [2.95, 8.9, 7.44], [4.46, 5.09, 10.53], [7.71, 5.08, 1.8], [1.38, 4.18, 10.18], [9.11, 3.13, 6.33], [11.02, 0.31, 4.25], [9.27, 2.0, 4.0], [4.35, 1.72, 4.12]], "O": [[3.9, 8.38, 6.62], [0.13, 4.99, 4.93], [0.79, 5.86, 7.28], [9.36, 8.59, 10.4], [9.74, 8.14, 1.9], [6.77, 6.9, 4.69], [0.15, 3.67, 9.86], [9.59, 2.74, 5.1], [10.18, 6.23, 3.21], [9.89, 3.98, 7.05], [3.68, 2.71, 4.77], [11.01, 1.21, 10.63], [3.85, 3.87, 7.11], [2.05, 8.07, 8.02], [7.38, 4.19, 0.8], [8.03, 2.08, 3.4], [0.09, 9.91, 0.65], [9.65, 2.89, 1.03], [5.61, 4.54, 5.17], [2.68, 1.7, 8.29], [10.46, 10.61, 5.24], [6.44, 0.85, 7.13], [6.09, 10.22, 0.21], [2.37, 4.14, 9.24], [10.4, 8.0, 7.92], [2.82, 7.6, 3.8], [7.18, 4.88, 3.04], [4.15, 6.37, 10.12], [1.87, 10.82, 9.97], [0.28, 6.82, 9.72], [3.1, 5.25, 4.94], [5.66, 1.51, 4.43], [8.77, 8.57, 5.05], [6.76, 4.98, 8.1], [6.28, 7.2, 9.43], [4.49, 8.67, 9.87], [3.68, 0.99, 3.19], [9.17, 6.04, 5.36], [3.91, 4.68, 0.62], [4.34, 9.33, 4.49], [7.88, 11.05, 4.75], [4.85, 6.07, 3.16], [7.95, 2.62, 6.79], [2.43, 5.41, 2.35], [5.31, 4.25, 9.89], [7.21, 1.53, 0.59], [8.51, 6.15, 1.51], [6.57, 11.05, 2.55], [2.9, 10.26, 7.62], [8.77, 2.69, 9.94], [1.25, 0.21, 3.99], [5.93, 9.58, 6.21], [1.55, 4.64, 0.36], [7.59, 7.27, 7.11], [8.43, 10.2, 7.05], [8.73, 6.34, 9.26], [6.56, 9.92, 8.78], [6.15, 2.73, 8.4], [1.33, 3.39, 6.81], [4.4, 0.17, 9.55], [1.81, 0.63, 1.38], [2.8, 9.67, 2.73], [8.62, 10.4, 1.02], [10.23, 1.15, 3.51]], "Si": [[0.93, 0.1, 0.13], [4.08, 4.09, 5.52], [7.0, 0.88, 3.79], [7.32, 6.44, 8.47], [2.55, 3.25, 7.87], [3.27, 6.08, 3.56], [10.28, 2.63, 10.61], [5.39, 10.03, 9.87], [2.94, 0.22, 8.86], [9.71, 9.26, 0.74], [2.37, 0.14, 2.81], [0.24, 4.55, 6.5], [6.12, 5.58, 4.02], [0.73, 7.19, 8.16], [8.08, 7.22, 5.58], [6.83, 10.41, 7.28], [9.88, 7.46, 9.4], [8.94, 10.11, 5.52], [7.15, 11.07, 1.05], [8.12, 2.83, 0.38]]}}, "density": {"method": "The volume that VASP's r²SCAN+rVV10 gave after the learned potential's quench.", "known_error": "It was 4% from the measured density (root mean square) in 45 oxide glasses and dense films.", "g_per_cm3": 2.14}, "thermal_conductivity": {"method": "Calculated by the harmonic theory of Allen and Feldman, in r²SCAN+rVV10 without spin, by our plane-wave PAW DFT code. That relaxed the cell's atoms again at its volume, to 0.003 eV/Å, and found its force constants by perturbation theory, at 500 eV and Γ. They were interpolated to 4×4×4 wavevectors, with the long-ranged forces of the Born charges. A mode's diffusivity sums its couplings to the others by the heat flux, and we gave that sum's delta function a Gaussian's standard deviation of 1.8 meV, which is four spacings of the lower half of the modes. The modes have Bose–Einstein statistics, and the structure is frozen at every temperature. Anharmonicity, the long free paths of sound waves, any electrons' heat and a film's interfaces are left out.", "known_error": "It usually reads low, and it failed its check on films. For about 55 bulk oxide glasses at room temperature, it gave a median 0.8 of the measured value, and 0.65 to 1.1 for eight in ten. About a quarter of those were measured as diffusivities, which we multiplied by our own heat capacities. For 19 oxide and nitride films the median was 0.8 too, but that range was 0.5 to 1.6, and it predicted the changes between one laboratory's films no better than assuming none. In–Zn and In–Ga–Zn oxides read 0.45 to 0.75, and no oxide of Hf or Zr could be checked. Other temperatures are nearly unchecked, and the cold values can be much lower still, as Si₃N₄'s was at 100 K.", "at_300_k_w_per_m_k": 0.782, "along_x_y_and_z_at_300_k_w_per_m_k": [0.817, 0.811, 0.717], "by_temperature_w_per_m_k": {"100 K": 0.389, "150 K": 0.532, "200 K": 0.638, "250 K": 0.718, "300 K": 0.782, "400 K": 0.874, "500 K": 0.937, "600 K": 0.981}}, "dielectric_response": {"method": "Perturbation theory in r²SCAN+rVV10 by our DFT code, on a shifted 2×2×2 mesh, with the ions' part from the harmonic modes at Γ. One soft mode can dominate that part in a cell.", "known_error": "These weren't themselves checked against measurements. In 356 oxide cells both constants were a median 2% above those of a method in VASP, whose static constant erred by about 25% against measured oxides. That one was 1.6 to 1.8 times too high for five of nine films with much La or Zr, and only 0.4 to 0.6 of the four highest measured constants, those of Nb₂O₅, SrTa₂O₆, LaLuO₃ and a bismuth borate.", "electronic_dielectric_constant": 2.19, "static_dielectric_constant": 3.7, "mean_born_charges_e": {"B": 2.31, "O": -1.58, "Si": 3.23}}, "run_times": ["r²SCAN+rVV10 relaxation, perturbation theory with a field and Allen–Feldman sums in our DFT code (100 atoms): 388 s on 16 vCPUs (AMD EPYC)."]}